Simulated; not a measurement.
{"formula": "Na2MnP5O15", "space_group": "P2_1/m", "property": "effective masses", "method": {"name": "r²SCAN+U without spin–orbit coupling or phonons, as the bare bands' conductivity masses, averaged over each edge's carriers at 300 K", "program": "The DFT code and BoltzTraP2 26.3.1"}, "notes": ["A carrier's mass is the harmonic mean over directions.", "The distance to the next band is the least at one k-point, among the states within 0.1 eV of the edge.", "The moments are held in their order, which a real crystal may have lost at 300 K. Another order, even of nearly the same energy, can halve or double a heavy mass.", "Values are capped at 50 mₑ. A heavier mass is only rough, and the interpolation's noise can make it far too light.", "These masses can depend strongly on the U, and with the same U two codes differed by a quarter in one of our tests. Real carriers in such a crystal may hop as small polarons, which are left out.", "The remaining notes are on the crystal's structure and ground state.", "In our tests on oxides, the gap in r²SCAN with a U missed measured ones by 0.5 eV on average, and was about as often too wide as too narrow.", "r²SCAN+U can choose the wrong magnetic order, or give one to a crystal that really has none."], "caution": "Some of these results are doubtful; see the notes after them.", "structure": {"cell": {"a": 5.205, "b": 13.519, "c": 8.769, "beta": 103.49}, "sites": [["Na", "4f", 0.4241, 0.1097, 0.3713], ["Mn", "2a", 0, 0, 0], ["P", "2e", 0.9553, 0.25, 0.4937], ["P", "4f", 0.1504, 0.0777, 0.6895], ["P", "4f", 0.4809, 0.6401, 0.0129], ["O", "2e", 0.215, 0.25, 0.4523], ["O", "2e", 0.4925, 0.25, 0.0418], ["O", "2e", 0.7039, 0.25, 0.3737], ["O", "4f", 0.0101, 0.0112, 0.7832], ["O", "4f", 0.0604, 0.6582, 0.388], ["O", "4f", 0.1936, 0.6225, 0.0087], ["O", "4f", 0.2843, 0.0296, 0.5787], ["O", "4f", 0.3604, 0.1442, 0.8103], ["O", "4f", 0.3844, 0.0762, 0.0834]], "relaxed_in": "r²SCAN+U (U = 1.7 eV on Mn)", "starting_structure": "a measured one from the Crystallography Open Database"}, "values": {"electron_mass_mₑ": "over 50", "electron_masses_by_direction_mₑ": {"along [10−1]": "over 50", "along b": "over 50", "at 27° from the normal to the bc plane": "over 50"}, "electron_density_of_states_mass_mₑ": 20, "effective_density_of_conduction_states_at_300_K_per_cm3": 2.3e+21, "distance_to_the_next_conduction_band_of_its_spin_eV": 0.0, "hole_mass_mₑ": 23, "hole_masses_by_direction_mₑ": {"along a": 9.9, "along b": 38, "normal to the ab plane": "over 50"}, "hole_density_of_states_mass_mₑ": 18, "effective_density_of_valence_states_at_300_K_per_cm3": 1.9e+21, "distance_to_the_next_valence_band_of_its_spin_eV": 0.0}, "ground_state": {"method": "r²SCAN+U", "program": "dft", "energy_above_hull_meV_per_atom": 0, "magnetic_order": "antiferromagnetic"}, "notes_on_the_results": {"notes": ["Electrons: 83 mₑ along [10−1], 840 along b and 1400 at 27° from the normal to the bc plane, with a harmonic mean of 210. Their density-of-states mass, with all bands and valleys, is 20.2 mₑ. At the edge's own wavevector, the next band of its spin lies 0.01 eV higher. Among the states within 0.1 eV of the edge, that vertical distance falls to zero.", "Holes: 9.88 mₑ along a, 37.7 along b and 210 normal to the ab plane, with a harmonic mean of 22.6. Their density-of-states mass, with all bands and valleys, is 17.9 mₑ. At the edge's own wavevector, the next band of its spin lies 0.02 eV lower. Among the states within 0.1 eV of the edge, that vertical distance falls to zero.", "The gap of these bands, 2.05 eV, is well under HSE06's, 3.58, but HSE06 can overstate the gaps of such compounds, so either may be the nearer.", "The magnetic cell is twice as large as the crystal's primitive cell. That folds the bands, so the next band can be the same one, brought from another wavevector.", "A check of the slopes at some points suggests that the interpolation makes the holes about 8% too heavy."], "on_the_method": {"known_error": "We have no test on magnets or on bands as narrow as its electrons' and holes', whose masses depend strongly on the functional and the U, and whose real carriers often hop as small polarons."}}, "run_times": {"this_property": ["r²SCAN+U single point with band energies, 8 runs (92 atoms, 40 k-points, spin-polarised): from 66 s (bands at 2 k-points) to 7.9 min (bands at 160 k-points) on 16 vCPUs (AMD EPYC), summing to 38 min.", "BoltzTraP2, band interpolation and Boltzmann transport (92 atoms, 16 bands, 171 irreducible k-points): 4 s on 4 vCPUs (AMD EPYC).", "Together these used 10 vCPU-hours."]}}